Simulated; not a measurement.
{"formula": "CsVOF3", "space_group": "Pbam", "property": "relaxed structure and formation energy", "method": {"name": "r²SCAN+U (U = 1 eV on V)", "program": "dft", "known_error": "On oxides and halides with a U in our tests, it missed measured formation enthalpies by 0.03 eV per atom and volumes by 1% on average. Its competing phases and elements may have used any of our builds. Put on one zero, their energies agreed within 0.13 meV per atom in nine of ten, but about one magnetic run in fifty ended in another state."}, "notes": ["The hull is built from a list of measured and predicted phases of these elements, in the same method. Most of those were relaxed by a learned potential and then loosely by DFT, which in a few left the potential's cell as it was.", "The energies of the metals with a U, and of O₂, F₂ and Cl₂, each have a shift that is fitted to measured formation enthalpies.", "In our tests on fluorides of Cr and Co, the method favoured the metal's higher valence by about 0.2 eV per metal atom, which bears on the energy above the hull.", "A label such as F1 counts that element's sites, in the structure's order.", "The formation energy is relative to bcc Cs, V's fitted energy, O₂'s fitted energy and F₂'s fitted energy.", "Our list of phases has no other structure of this formula, so none was compared.", "Its gap is called direct or indirect in the zone of the magnetic cell, which is twice as large as the crystal's primitive cell and folds its bands.", "In our tests on five chlorides and bromides, the gap in r²SCAN with a U was up to 1.5 eV too narrow. We have tested no fluoride, whose gap may be several eV too narrow.", "r²SCAN+U can choose the wrong magnetic order, or give one to a crystal that really has none.", "A U can give moments to a compound with one d electron that really has none, as it does the metal SrVO₃, and VO₂, whose ions really pair."], "caution": "Some of these results are doubtful; see the notes after them.", "values": {"formation_energy_eV_per_atom": -3.007, "energy_above_hull_meV_per_atom": 0, "band_gap_eV": 2.51, "gap_is_direct": true, "least_direct_gap_eV": 2.51, "density_g_per_cm3": 4.13, "volume_Å3_per_atom": 17.21, "magnetic_order": "antiferromagnetic", "kind_of_order_is_decided_in_this_method": true, "net_moment_μB_per_formula_unit": 0.0, "dimensions_of_bonding": 3, "is_polar": false, "nearest_neighbours_Å": {"V–O": 1.6, "V–F": 1.88, "Cs–F": 3.07}, "neighbours": {"Cs": "8 F at 3.07 to 3.58 Å and 4 O (2 at 3.18 and 2 at 3.59 Å) [2 more F at 4.23 to 4.30 Å]", "V": "1 O at 1.60 Å and 5 F at 1.88 to 2.18 Å [VOF₅ octahedron, uneven bonds, angles 73 to 103°]", "O": "1 V at 1.60 Å and 4 Cs (2 at 3.18 and 2 at 3.59 Å)", "F1": "2 V at 1.98 Å (163° apart) and 1 Cs at 3.30 Å", "F2": "2 V at 1.95 and 2.18 Å (107° apart) and 2 Cs at 3.07 Å", "F3": "1 V at 1.88 Å and 4 Cs (2 at 3.13 and 2 at 3.16 Å)"}, "shortest_distances_of_other_pairs_Å": {"V–V": 3.32, "Cs–Cs": 3.91, "Cs–V": 3.98}, "lowest_mixture_of_other_formulas": [{"formula": "Cs2VF6", "space_group": "P-3m1", "share_of_atoms": 0.75, "formation_energy_eV_per_atom": -3.184, "structure_is_by_analogy": true}, {"formula": "VO2", "space_group": "P2_1/c", "share_of_atoms": 0.25, "formation_energy_eV_per_atom": -2.465, "structure_is_from": "our own calculations"}], "energy_above_that_mixture_meV_per_atom": -3}, "measured": ["Measured at 150 K: a = 9.004 Å, b = 11.703 Å and c = 3.909 Å (Aldous et al., Inorganic Chemistry, 2007; COD 4307200). The relaxed volume is 0.2% larger. In the measured cell, the relaxed fractional coordinates put every atom within 0.08 Å of its measured place.", "Measured: volume 17.16 Å³/atom (150 K, diffraction)."], "structure": {"cell": {"a": 9.118, "b": 11.584, "c": 3.909}, "sites": [["Cs", "4g", 0.007, 0.1981, 0], ["V", "4h", 0.1777, 0.5317, 0.5], ["O", "4h", 0.165, 0.9703, 0.5], ["F", "4g", 0.1517, 0.5455, 0], ["F", "4h", 0.0451, 0.3999, 0.5], ["F", "4h", 0.2245, 0.6898, 0.5]], "relaxed_in": "r²SCAN+U (U = 1 eV on V)", "before_relaxation": {"source": "a measured one from the Crystallography Open Database", "space_group": "Pbam", "cell": {"a": 9.004, "b": 11.703, "c": 3.909}, "sites": [["Cs", "4g", 0.0041, 0.2045, 0], ["V", "4h", 0.1791, 0.531, 0.5], ["O", "4h", 0.1638, 0.967, 0.5], ["F", "4g", 0.1557, 0.5439, 0], ["F", "4h", 0.0439, 0.3992, 0.5], ["F", "4h", 0.233, 0.6877, 0.5]]}}, "notes_on_the_results": {"notes": ["DFT reaches this structure both by itself and after a learned potential has taken the relaxation's first steps. No distortion of lower symmetry was looked for, except any that an order of spins or orbitals brings, so the crystal may be unstable against one.", "Through its 1 O and 5 F, V shares an edge with 1 V, and corners with 2 V (V–F–V 163°). That count leaves out Cs.", "The relaxed crystal is itself among the listed phases, and the Materials Project or the COD lists a sample in its space group.", "Occupations of the d shells' natural orbitals, out of 1 for each spin, with U = 1 eV on V: V, majority 0.99, 0.36, 0.29 × 2, 0.19 and minority 0.31, 0.23, 0.22, 0.18, 0.08.", "The electrons with a U may settle in several states, and this is the lowest that a search found in this cell."]}, "run_times": {"relaxation_and_ground_state": ["r²SCAN+U single point, 12 runs (24 atoms): from 25 s (24 k-points, spin-polarised) to 74 s (24 k-points, spin-polarised, light settings) on 4 vCPUs (AMD EPYC), summing to 10 min.", "r²SCAN+U single point, 13 runs (spin-polarised): from 12 s (48 atoms, 12 k-points, light settings) to 38 s (48 atoms, 48 k-points) on 16 vCPUs (AMD EPYC), summing to 4.2 min.", "r²SCAN+U search for the lowest filling of the orbitals, 3 runs (spin-polarised, light settings): from 15 s (24 atoms, 6 k-points) to 36 s (48 atoms, 3 k-points) on 4 vCPUs (AMD EPYC), summing to 87 s.", "r²SCAN+U relaxation, 2 runs (24 atoms, spin-polarised): 28 s (16 k-points, 4 steps) and 29 s (24 k-points, 8 steps) on 16 vCPUs.", "r²SCAN+U single point with band energies, 2 runs (48 atoms, 48 k-points, spin-polarised): 61 s (bands at 25 k-points) and 90 s (bands at 61 k-points) on 16 vCPUs (AMD EPYC).", "Together these used 2.8 vCPU-hours."]}}